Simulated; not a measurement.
{"formula": "ScFe6Ge4", "space_group": "R-3m", "property": "shifts of the vibrations at Γ with pressure", "method": {"name": "harmonic modes at Γ, from force constants by displacements in r²SCAN, in cells with 2% less and more volume, with the shape and atoms relaxed, in the same magnetic order", "program": "The DFT code, with our own scripts for the modes and their slopes", "known_error": "In our only test on a metal, Sb, the slope was nearly twice the measured one, while in 14 insulators without moments, half of 62 measured slopes, all under 10 cm⁻¹ per GPa, were met within 0.4."}, "notes": ["A Grüneisen parameter is −d ln ν/d ln V, and a slope is that times the frequency over the bulk modulus, both at zero pressure and 0 K.", "In our tests, two codes' Grüneisen parameters differed by up to 0.15 for lines above 170 cm⁻¹, and mostly by up to 0.4 for those from 90 to 150, and none under 90 was compared. For a line near 90 cm⁻¹ that pressure softens fast, they were −5.9 and −4.4.", "In our tests on 20 non-magnetic metals in r²SCAN, 1.5 times the k-points along each axis changed the highest line's Grüneisen parameter by 3% or less in 18, and by 10 and 14% in the other two.", "The k-points can move a metal's low modes far: in our tests a denser mesh raised one by half in one metal, and made a large imaginary one real in another.", "The remaining notes are on the crystal's structure and ground state.", "r²SCAN can give a metal moments that are too large, or that the real one lacks, and can choose the wrong order."], "caution": "Some of these results are doubtful; see the notes after them.", "structure": {"cell": {"a": 5.095, "c": 19.977}, "sites": [["Sc", "3a", 0, 0, 0], ["Fe", "18h", 0.1623, 0.8377, 0.4368], ["Ge", "6c", 0, 0, 0.1306], ["Ge", "6c", 0, 0, 0.3329]], "relaxed_in": "r²SCAN", "starting_structure": "a calculated one from the Materials Cloud three-dimensional crystals database, as copied in the data set Massive Atomic Diversity"}, "values": {"highest_mode_slope_cm-1_per_GPa": 3.7, "highest_mode_gruneisen_parameter": 1.58, "least_gruneisen_parameter_of_modes_from_50_cm-1": 0.8, "modes": [{"frequency_cm-1": 83, "symmetry": "Eg", "allowed_in": "Raman", "gruneisen_parameter": 0.8, "slope_cm-1_per_GPa": 0.5, "kinetic_energy_and_motion": "Fe 61%, Ge 39%"}, {"frequency_cm-1": 111, "symmetry": "Eu", "allowed_in": "infrared", "gruneisen_parameter": 1.4, "slope_cm-1_per_GPa": 1.1, "kinetic_energy_and_motion": "Ge 69%, Sc 18%"}, {"frequency_cm-1": 141, "symmetry": "Eg", "allowed_in": "Raman", "gruneisen_parameter": 1.7, "slope_cm-1_per_GPa": 1.7, "kinetic_energy_and_motion": "Ge 76%, Fe 24%"}, {"frequency_cm-1": 160, "symmetry": "Eu", "allowed_in": "infrared", "gruneisen_parameter": 2.0, "slope_cm-1_per_GPa": 2.3, "kinetic_energy_and_motion": "Fe 76%, Ge 21%"}, {"frequency_cm-1": 166, "symmetry": "Eg", "allowed_in": "Raman", "gruneisen_parameter": 1.8, "slope_cm-1_per_GPa": 2.1, "kinetic_energy_and_motion": "Fe 62%, Ge 38%"}, {"frequency_cm-1": 172, "symmetry": "A1g", "allowed_in": "Raman", "gruneisen_parameter": 1.75, "slope_cm-1_per_GPa": 2.2, "kinetic_energy_and_motion": "Fe 70%, Ge 30%"}, {"frequency_cm-1": 186, "symmetry": "A2u", "allowed_in": "infrared", "gruneisen_parameter": 1.41, "slope_cm-1_per_GPa": 1.9, "kinetic_energy_and_motion": "Ge 61%, Sc 29%"}, {"frequency_cm-1": 187, "symmetry": "A2g", "allowed_in": "neither Raman nor infrared", "gruneisen_parameter": 1.13, "slope_cm-1_per_GPa": 1.5, "kinetic_energy_and_motion": "Fe 100%"}, {"frequency_cm-1": 190, "symmetry": "A1u", "allowed_in": "neither Raman nor infrared", "gruneisen_parameter": 1.34, "slope_cm-1_per_GPa": 1.8, "kinetic_energy_and_motion": "Fe 100%"}, {"frequency_cm-1": 199, "symmetry": "A1g", "allowed_in": "Raman", "gruneisen_parameter": 1.51, "slope_cm-1_per_GPa": 2.2, "kinetic_energy_and_motion": "Ge 77%, Fe 23%"}, {"frequency_cm-1": 211, "symmetry": "Eu", "allowed_in": "infrared", "gruneisen_parameter": 1.78, "slope_cm-1_per_GPa": 2.7, "kinetic_energy_and_motion": "Sc 69%, Ge 24%; stretches Sc–Ge"}, {"frequency_cm-1": 222, "symmetry": "Eg", "allowed_in": "Raman", "gruneisen_parameter": 1.61, "slope_cm-1_per_GPa": 2.6, "kinetic_energy_and_motion": "Fe 79%, Ge 21%; stretches Fe–Ge"}, {"frequency_cm-1": 230, "symmetry": "Eu", "allowed_in": "infrared", "gruneisen_parameter": 1.61, "slope_cm-1_per_GPa": 2.7, "kinetic_energy_and_motion": "Fe 81%, Ge 18%; stretches Fe–Ge"}, {"frequency_cm-1": 248, "symmetry": "A1g", "allowed_in": "Raman", "gruneisen_parameter": 1.76, "slope_cm-1_per_GPa": 3.1, "kinetic_energy_and_motion": "Ge 67%, Fe 33%; stretches Fe–Ge"}, {"frequency_cm-1": 253, "symmetry": "A2u", "allowed_in": "infrared", "gruneisen_parameter": 2.01, "slope_cm-1_per_GPa": 3.6, "kinetic_energy_and_motion": "Fe 55%, Ge 45%; stretches Fe–Ge"}, {"frequency_cm-1": 256, "symmetry": "Eu", "allowed_in": "infrared", "gruneisen_parameter": 2.06, "slope_cm-1_per_GPa": 3.8, "kinetic_energy_and_motion": "Fe 71%, Ge 25%; stretches Fe–Ge"}, {"frequency_cm-1": 278, "symmetry": "Eg", "allowed_in": "Raman", "gruneisen_parameter": 1.88, "slope_cm-1_per_GPa": 3.8, "kinetic_energy_and_motion": "Fe 74%, Ge 26%; stretches Fe–Ge"}, {"frequency_cm-1": 292, "symmetry": "A2u", "allowed_in": "infrared", "gruneisen_parameter": 1.9, "slope_cm-1_per_GPa": 4.0, "kinetic_energy_and_motion": "Fe 59%, Sc 28%"}, {"frequency_cm-1": 316, "symmetry": "A1g", "allowed_in": "Raman", "gruneisen_parameter": 1.94, "slope_cm-1_per_GPa": 4.4, "kinetic_energy_and_motion": "Fe 74%, Ge 26%; stretches Fe–Ge"}, {"frequency_cm-1": 328, "symmetry": "A2u", "allowed_in": "infrared", "gruneisen_parameter": 1.58, "slope_cm-1_per_GPa": 3.7, "kinetic_energy_and_motion": "Ge 38%, Sc 36%, Fe 26%; stretches Sc–Ge and Fe–Ge"}], "bulk_modulus_GPa": 139, "percent_change_of_axes_for_1_percent_of_volume": {"a": 0.34, "c": 0.32}}, "ground_state": {"method": "r²SCAN", "program": "dft", "energy_above_hull_meV_per_atom": 0, "magnetic_order": "antiferromagnetic"}, "notes_on_the_results": {"notes": ["If it's really a metal, free electrons largely hide the infrared lines.", "A separate calculation of its harmonic spectrum, by frozen waves, found no imaginary mode at its own wavevectors."]}, "run_times": {"this_property": ["r²SCAN relaxation in a fixed cell, 5 runs (22 atoms, 392 k-points, spin-polarised): from 53 s (2 steps) to 90 s (4 steps) on 16 vCPUs (AMD EPYC), summing to 6.2 min.", "r²SCAN finite-difference Γ-point phonons with their ground state, 3 runs (22 atoms, 392 k-points, spin-polarised): 64 min to 1.7 h each on 16 vCPUs (AMD EPYC), summing to 4.0 h.", "Together these used 65 vCPU-hours."]}}